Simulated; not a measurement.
{"formula": "Sr2ZnBiSb", "space_group": "Cmc2_1", "property": "dielectric response", "method": {"name": "r²SCAN perturbation theory for the field, and r²SCAN+rVV10 finite displacements for the vibrations, at 0 K", "program": "our DFT code", "known_error": "In our tests against measurements, in r²SCAN, electronic permittivities of main-group and closed-shell compounds were typically 4% too high (65 crystals), and static ones under 20 were 4% off (85, mostly measured at room temperature)."}, "notes": ["In our tests on crystals that have gaps under 1.5 eV and no Pb or Bi, the electronic permittivity was up to 40% off.", "The indices and the reflectance, at normal incidence, hold well below the gap and above the vibrations, and the polarisability is by Clausius and Mossotti's relation. A single permittivity is a mean over directions, and the single index and the reflectance follow from the mean electronic permittivity. The principal indices are listed lowest first, and the birefringence is their spread.", "Tensors have x along a and y in the plane of a and b, and a Born tensor is that of the atom at its site's listed position, with a row for each direction of the field. An element's sites are numbered in the structure's order.", "The listed frequencies are harmonic, at Γ and transverse, with each degenerate set given once. Stability away from Γ wasn't calculated.", "The static permittivity is for a cell that keeps its shape, so it leaves out any part from a piezoelectric strain.", "The remaining notes are on the crystal's structure and ground state.", "The ground state's two gaps alone don't show whether spin–orbit coupling has inverted the bands.", "Without spin–orbit coupling, the gap in r²SCAN+rVV10 of a compound of Pb, Bi or Po can be far wider than the real one, as it is in PbTe and Bi₂Te₃.", "With spin–orbit coupling a gap in r²SCAN+rVV10 is usually too narrow, unless the bands are inverted, so it needn't be nearer the real one than the gap without."], "caution": "Some of these results are doubtful; see the notes after them.", "structure": {"cell": {"a": 4.679, "b": 17.46, "c": 7.987}, "sites": [["Sr", "4a", 0, 0.0253, 0], ["Sr", "4a", 0, 0.2111, 0.3285], ["Zn", "4a", 0, 0.4117, 0.1529], ["Bi", "4a", 0, 0.4302, 0.7851], ["Sb", "4a", 0, 0.1632, 0.7295]], "relaxed_in": "r²SCAN+rVV10", "starting_structure": "a calculated one from the Open Quantum Materials Database"}, "values": {"static_permittivity": 17.6, "electronic_permittivity": 11.3, "ionic_permittivity": 6.25, "refractive_index": 3.36, "principal_refractive_indices": [3.32, 3.383, 3.391], "birefringence": 0.071, "reflectance_below_the_gap": 0.294, "electronic_polarisability_Å3_per_formula_unit": 30.2, "static_permittivity_tensor": [[16.7, 0, 0], [0, 17.5, 0], [0, 0, 18.6]], "electronic_permittivity_tensor": [[11.4, 0, 0], [0, 11.0, 0], [0, 0, 11.5]], "born_charges_e": [{"site": "Sr1", "mean": 1.87, "tensor": [[2.17, 0, 0], [0, 1.06, -0.23], [0, 0, 2.38]]}, {"site": "Sr2", "mean": 2.5, "tensor": [[2.25, 0, 0], [0, 3.5, -0.58], [0, -0.68, 1.75]]}, {"site": "Zn", "mean": 1.85, "tensor": [[2.19, 0, 0], [0, 1.44, -0.09], [0, 0.39, 1.91]]}, {"site": "Bi", "mean": -2.95, "tensor": [[-2.94, 0, 0], [0, -2.69, 0.44], [0, 0.1, -3.21]]}, {"site": "Sb", "mean": -3.28, "tensor": [[-3.68, 0, 0], [0, -3.31, -0.27], [0, 0.03, -2.84]]}], "infrared_active_frequencies_cm-1": [50, 56, 62, 72, 74, 75, 86, 94, 96, 97, 97, 101, 121, 125, 129, 130, 133, 140, 146, 156, 157, 158], "permittivity_that_each_adds": [0.17, 0.02, 0.11, 0.0, 0.0, 0.13, 0.4, 0.08, 0.14, 0.01, 0.32, 0.45, 0.0, 0.97, 1.0, 0.33, 1.26, 0.09, 0.24, 0.0, 0.48, 0.05], "other_optical_frequencies_cm-1": [56, 80, 105, 116, 156], "highest_polar_longitudinal_frequency_cm-1": 174}, "ground_state": {"method": "r²SCAN+rVV10", "program": "our DFT code", "energy_above_hull_meV_per_atom": 24, "magnetic_order": "none"}, "repeats": [{"of": "the dielectric response", "report": ["The electronic permittivity wasn't repeated. In r²SCAN+rVV10 the least direct gap is only 0.57 eV, and under 1 eV VASP's response needs more k-points than we give it time for. The repeat of the ions' part gave nothing.", "The Born charges weren't repeated either, so only the lowest and highest transverse frequencies count as repeated.", "VASP calculated the vibrations at Γ from displacements in r²SCAN+rVV10, for the crystal as our DFT code relaxed it.", "Optical vibrations at Γ run from 50 to 158 cm⁻¹, and number 27. The lowest one's kinetic energy is 54% Bi, 26% Sr and 13% Sb, and the highest one's 85% Sr. In a polar crystal these are the transverse frequencies."], "run_times": {"this_calculation": ["Our DFT code, r²SCAN+rVV10 finite-difference Γ-point phonons with their ground state (10 atoms, 480 k-points): 22 min on 16 vCPUs (Intel Xeon)."]}}], "notes_on_the_results": {"notes": ["The least direct gap is only 0.57 eV in r²SCAN+rVV10, whose gaps are usually too narrow, and spin–orbit coupling is left out, so the electronic permittivity and the figures that follow from it may be far off.", "Of the 6.25 that the ions add to the mean permittivity, 1.26 comes from the vibration at 133 cm⁻¹ (kinetic energy 66% Sr and 24% Bi), 1.00 from that at 129 cm⁻¹ (80% Sr and 18% Sb) and 0.97 from that at 125 cm⁻¹ (64% Sr and 19% Bi). The lowest vibration that adds 0.1 or more is at 50 cm⁻¹ (55% Bi, 27% Sr and 13% Sb), and adds 0.17. The polar vibrations' mean frequency, weighted by what each adds and taken over inverse squares, is 108 cm⁻¹.", "The lowest optical vibration's kinetic energy is 55% Bi, 27% Sr and 13% Sb, and the highest one's 85% Sr.", "Spin–orbit coupling more than halves the gap in r²SCAN+rVV10, so these values, which leave it out, may be far off."]}, "run_times": {"this_property": ["Our DFT code, r²SCAN+rVV10 finite-difference Γ-point phonons with their ground state (10 atoms, 144 k-points): 3.7 min on 16 vCPUs (Intel Xeon).", "Our DFT code, r²SCAN DFPT permittivity and Born charges with their ground state (10 atoms, 144 k-points, further k-points of its own for the field's response): 2.5 min on 16 vCPUs (Intel Xeon).", "Together these used 98 vCPU-minutes."]}}